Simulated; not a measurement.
{"material": "YPd₃ on InGaP₂(001)", "family": "metallic compounds on III–V and II–VI semiconductors", "design": {"semiconductor": "InGaP2", "face": "(001)", "contact": "YPd3"}, "name": "YPd₃ on InGaP₂(001)", "semiconductor": "InGaP2", "semiconductor_face": "(001)", "contact": "YPd3", "contact_structure": "relaxed from COD 1522384", "contact_space_group": "Pm-3m", "spin": "none, so any magnetic order is left out", "terminating_element": null, "segregated_element": null, "method": "Periodic cells of alternating semiconductor and contact, each with two interfaces and its own orientation of the contact, which takes the strain. The learned potential PET-MAD chose each cell's endings and arrangement. Our DFT code then relaxed all but the semiconductor's middle in r²SCAN (PAW, 480 eV). A barrier joins r²SCAN's Fermi level to the bulk's HSE06 band edges through the electrostatic potential in that middle, with spin–orbit coupling in the valence edge. It and the interface energy are means of the cell's two interfaces. The interface energy is against the bulk semiconductor and the strained contact, whose strain energy is the learned potential's, at the chemical potentials given, which are in the middle of any range that is left free, and against the pure element for any added atoms. That with no reservoir has each cell at the potentials that favour it least, of those that the two crystals allow with the difference between the two mixed elements held as given. A relaxation has settled once its forces are under 0.12 eV/Å and the next step promises under 0.03 eV, or once they are under 0.35 eV/Å and two steps have gained under 0.03 eV.", "check_against_measurements": {"summary": "This method failed its comparison with measurements on such contacts. Against 47 published barriers of cleanly laid contacts on III–V crystals, nearly all pure metals and two on an antimony-covered face, it was 0.30 eV off (root mean square), and 0.19 eV too low on average. The difference between two contacts on one crystal was 0.22 eV off, which is worse than the 0.17 eV of predicting none, though the difference between two semiconductors under one metal did beat that. These compounds, the ordered alloys and interface energies are unchecked. So these values are this method's, and aren't known to be a real contact's.", "properties": {}}, "notes": ["every interface is clean and at 0 K; the search lets the outer 3 to 4 Å of each crystal mix, which for a reactive metal can take up most or all of the contact, as that may be only 11 Å thick", "the search is short and can miss the lowest arrangement, and the barriers have no image lowering or band bending", "the k-mesh is shifted to leave out the zone's centre, so states at a band's very edge aren't sampled; a negative barrier means that the Fermi level lies in the band, and its size is rough", "VASP supplied the band edges' small steps from the k-mesh to the true extrema, and the spin–orbit shift", "the two mixed elements' chemical potentials differ as the energies of formation of InP and GaP do, or as nearly as the contact allows", "InGaP₂ is an ordered crystal, which stands for the alloy with equal parts"], "caution": "Some of these results are doubtful; see the notes after them.", "electron_barrier_eV": 1.02, "hole_barrier_eV": 0.71, "hse06_band_gap_eV": 1.73, "interface_energy_J_per_m2": -0.09, "interface_energy_with_no_reservoir_J_per_m2": 0.92, "values_are": "means over the cells", "cells_without_a_result": 0, "barrier_standard_error_eV": 0.2, "barrier_standard_error_is": "from the difference between a cell's two interfaces", "chemical_potentials_against_the_elements_eV": {"In": -0.35, "Ga": -0.64, "P": -0.35, "Y": -1.81, "Pd": -0.6}, "cells": [{"contact_face": "(100)", "contact_strains_percent": [-2.3, -2.3], "area_angstrom2": 64.1, "formula": "Ga16In16P38Pd38Y16", "electron_barrier_eV": 1.02, "hole_barrier_eV": 0.71, "interface_energy_J_per_m2": -0.09, "rough_electron_barriers_at_the_semiconductors_upper_and_lower_faces_from_the_field_in_its_middle_eV": [0.82, 1.22], "k_mesh": [4, 4, 1], "largest_force_eV_per_angstrom": 0.044, "relaxation_settled": true, "thickest_mixed_layer_angstrom": 1.3, "contact_atoms": 54, "contact_atoms_over_3.6_angstrom_from_the_semiconductors": 30, "structure_from_the_learned_potential": {"lattice_angstrom": [[8.004, 0.0, 0.0], [0.0, 8.004, 0.0], [-0.015, 0.729, 39.687]], "species": ["Pd", "Pd", "Pd", "Pd", "Pd", "Pd", "Pd", "Pd", "P", "P", "Pd", "Pd", "Y", "Y", "Y", "Y", "P", "P", "P", "P", "In", "In", "In", "In", "P", "P", "P", "P", "Ga", "Ga", "Ga", "Ga", "P", "P", "P", "P", "In", "In", "In", "In", "P", "P", "P", "P", "Ga", "Ga", "Ga", "Ga", "P", "P", "P", "P", "In", "In", "In", "In", "P", "P", "P", "P", "Ga", "Ga", "Ga", "Ga", "P", "P", "P", "P", "In", "In", "In", "In", "P", "P", "P", "P", "Ga", "Ga", "Ga", "Ga", "P", "P", "P", "P", "Y", "Y", "Y", "Y", "Pd", "Pd", "Pd", "Pd", "Pd", "Pd", "Pd", "Pd", "Pd", "Pd", "Pd", "Pd", "Y", "Y", "Y", "Y", "Pd", "Pd", "Pd", "Pd", "Pd", "Pd", "Pd", "Pd", "Pd", "Pd", "Pd", "Pd", "Y", "Y", "Y", "Y", "Pd", "Pd", "Pd", "Pd"], "cartesian_positions_angstrom": [[2.006, 0.909, -15.717], [6.008, 4.911, -15.717], [0.042, 6.953, -15.641], [7.971, 2.951, -15.642], [3.97, 6.954, -15.641], [4.044, 2.951, -15.641], [6.008, 0.974, -15.581], [2.007, 4.976, -15.581], [6.01, 6.879, -14.443], [2.006, 2.877, -14.443], [2.004, 7.015, -13.72], [6.004, 3.013, -13.719], [0.05, 5.006, -13.183], [7.965, 1.007, -13.18], [4.043, 1.012, -13.179], [3.972, 5.018, -13.175], [2.005, 7.952, -11.512], [6.018, 3.95, -11.512], [6.006, 0.058, -11.456], [2.014, 4.061, -11.455], [2.001, 2.052, -9.937], [6.003, 6.054, -9.937], [6.002, 2.001, -9.842], [2.001, 6.004, -9.84], [7.978, 6.005, -8.327], [0.023, 2.005, -8.328], [3.977, 2.004, -8.327], [4.026, 6.007, -8.326], [0.001, 0.005, -7.025], [0.005, 4.006, -7.024], [4.007, 8.009, -7.025], [4.002, 4.006, -7.025], [6.006, 0.004, -5.712], [6.006, 3.997, -5.714], [2.005, 7.998, -5.714], [2.004, 4.006, -5.711], [6.003, 6.003, -4.164], [6.003, 2.001, -4.164], [2.001, 6.003, -4.164], [2.001, 2.001, -4.164], [8.004, 6.003, -2.616], [0.0, 2.001, -2.616], [4.002, 6.003, -2.616], [4.002, 2.001, -2.616], [0.0, 0.0, -1.308], [0.0, 4.002, -1.308], [4.002, 8.004, -1.308], [4.002, 4.002, -1.308], [6.003, 0.0, 0.0], [6.003, 4.002, 0.0], [2.001, 8.004, 0.0], [2.001, 4.002, 0.0], [6.003, 6.003, 1.549], [6.003, 2.001, 1.549], [2.001, 6.003, 1.549], [2.001, 2.001, 1.549], [8.004, 6.003, 3.098], [0.0, 2.001, 3.098], [4.002, 6.003, 3.098], [4.002, 2.001, 3.098], [0.0, 0.0, 4.406], [0.0, 4.002, 4.406], [4.002, 8.004, 4.406], [4.002, 4.002, 4.406], [6.003, -0.006, 5.715], [6.003, 3.998, 5.715], [2.001, 7.998, 5.715], [2.001, 3.998, 5.715], [1.999, 1.997, 7.264], [6.0, 1.997, 7.264], [1.999, 5.999, 7.265], [6.0, 5.999, 7.265], [-0.002, 1.979, 8.82], [-0.002, 5.981, 8.82], [4.0, 5.981, 8.822], [4.0, 1.979, 8.821], [-0.002, 7.978, 10.137], [-0.002, 3.976, 10.138], [4.0, 7.979, 10.138], [4.0, 3.976, 10.139], [1.997, 0.058, 11.528], [6.0, 0.058, 11.528], [1.997, 4.06, 11.528], [6.001, 4.06, 11.528], [7.991, 1.693, 13.114], [7.991, 5.694, 13.12], [3.989, 1.689, 13.128], [3.989, 5.691, 13.132], [5.99, 7.65, 13.798], [1.984, 7.649, 13.798], [5.99, 3.646, 13.798], [1.985, 3.646, 13.798], [3.99, 7.663, 15.622], [3.991, 3.66, 15.622], [7.992, 3.66, 15.624], [7.993, 7.663, 15.624], [5.992, 5.659, 15.628], [1.99, 5.66, 15.629], [5.993, 1.657, 15.63], [1.989, 1.656, 15.628], [7.994, 1.662, 17.713], [7.991, 5.664, 17.712], [3.989, 1.662, 17.712], [3.991, 5.664, 17.712], [1.989, 3.664, 17.739], [1.989, 7.667, 17.744], [5.99, 3.665, 17.744], [5.99, 7.666, 17.739], [1.991, 1.662, 19.823], [1.99, 5.662, 19.812], [5.992, 1.66, 19.812], [5.992, 5.664, 19.822], [7.993, 3.664, 19.818], [7.994, 7.665, 19.818], [3.992, 3.663, 19.818], [3.991, 7.666, 19.818], [7.986, 1.663, 21.891], [8.002, 5.665, 21.891], [4.0, 1.664, 21.892], [3.985, 5.666, 21.891], [1.991, 3.675, 21.905], [1.99, 7.655, 21.917], [5.992, 3.653, 21.917], [5.993, 7.677, 21.905]]}, "structure_relaxed_in_r2scan": {"lattice_angstrom": [[8.004, 0.0, 0.0], [0.0, 8.004, 0.0], [-0.011, 0.663, 39.674]], "species": ["Pd", "Pd", "Pd", "Pd", "Pd", "Pd", "Pd", "Pd", "P", "P", "Pd", "Pd", "Y", "Y", "Y", "Y", "P", "P", "P", "P", "In", "In", "In", "In", "P", "P", "P", "P", "Ga", "Ga", "Ga", "Ga", "P", "P", "P", "P", "In", "In", "In", "In", "P", "P", "P", "P", "Ga", "Ga", "Ga", "Ga", "P", "P", "P", "P", "In", "In", "In", "In", "P", "P", "P", "P", "Ga", "Ga", "Ga", "Ga", "P", "P", "P", "P", "In", "In", "In", "In", "P", "P", "P", "P", "Ga", "Ga", "Ga", "Ga", "P", "P", "P", "P", "Y", "Y", "Y", "Y", "Pd", "Pd", "Pd", "Pd", "Pd", "Pd", "Pd", "Pd", "Pd", "Pd", "Pd", "Pd", "Y", "Y", "Y", "Y", "Pd", "Pd", "Pd", "Pd", "Pd", "Pd", "Pd", "Pd", "Pd", "Pd", "Pd", "Pd", "Y", "Y", "Y", "Y", "Pd", "Pd", "Pd", "Pd"], "cartesian_positions_angstrom": [[2.004, 0.938, -15.724], [6.006, 4.94, -15.724], [0.036, 6.98, -15.646], [7.973, 2.978, -15.646], [3.972, 6.981, -15.645], [4.038, 2.979, -15.645], [6.006, 1.003, -15.595], [2.004, 5.005, -15.595], [6.006, 6.91, -14.492], [2.003, 2.908, -14.492], [2.004, 7.055, -13.723], [6.006, 3.053, -13.723], [0.039, 5.039, -13.196], [7.971, 1.037, -13.196], [4.037, 1.04, -13.194], [3.972, 5.042, -13.194], [2.002, 7.918, -11.513], [6.008, 3.915, -11.513], [6.003, 0.043, -11.487], [2.006, 4.045, -11.487], [2.002, 2.03, -9.967], [6.004, 6.032, -9.967], [6.004, 1.98, -9.841], [2.002, 5.983, -9.841], [7.973, 5.996, -8.341], [0.033, 1.994, -8.34], [3.971, 1.994, -8.34], [4.035, 5.996, -8.34], [-0.001, -0.006, -7.031], [0.002, 3.996, -7.032], [4.005, 7.998, -7.031], [4.001, 3.996, -7.031], [6.004, 0.004, -5.713], [6.004, 3.995, -5.716], [2.002, 7.997, -5.716], [2.001, 4.006, -5.713], [6.003, 6.003, -4.164], [6.003, 2.001, -4.164], [2.001, 6.003, -4.164], [2.001, 2.001, -4.164], [8.004, 6.003, -2.616], [0.0, 2.001, -2.616], [4.002, 6.003, -2.616], [4.002, 2.001, -2.616], [0.0, 0.0, -1.308], [0.0, 4.002, -1.308], [4.002, 8.004, -1.308], [4.002, 4.002, -1.308], [6.003, 0.0, 0.0], [6.003, 4.002, 0.0], [2.001, 8.004, 0.0], [2.001, 4.002, 0.0], [6.003, 6.003, 1.549], [6.003, 2.001, 1.549], [2.001, 6.003, 1.549], [2.001, 2.001, 1.549], [8.004, 6.003, 3.098], [0.0, 2.001, 3.098], [4.002, 6.003, 3.098], [4.002, 2.001, 3.098], [0.0, 0.0, 4.406], [0.0, 4.002, 4.406], [4.002, 8.004, 4.406], [4.002, 4.002, 4.406], [6.003, 0.028, 5.725], [6.003, 4.031, 5.725], [2.001, 8.033, 5.725], [2.001, 4.03, 5.725], [1.999, 2.037, 7.28], [6.001, 2.037, 7.28], [1.999, 6.039, 7.28], [6.001, 6.039, 7.28], [-0.002, 2.054, 8.842], [-0.002, 6.056, 8.842], [4.0, 6.056, 8.842], [4.0, 2.054, 8.842], [-0.001, 8.063, 10.162], [-0.004, 4.061, 10.163], [3.998, 8.063, 10.163], [4.001, 4.061, 10.163], [1.998, 0.174, 11.543], [6.0, 0.169, 11.543], [1.998, 4.171, 11.543], [6.0, 4.176, 11.543], [7.998, 1.594, 13.244], [7.998, 5.596, 13.245], [3.996, 1.593, 13.246], [3.996, 5.595, 13.247], [5.996, 7.558, 13.746], [1.994, 7.556, 13.746], [5.996, 3.554, 13.746], [1.994, 3.556, 13.746], [3.996, 7.591, 15.589], [3.994, 3.588, 15.589], [7.998, 3.589, 15.589], [7.996, 7.591, 15.589], [5.996, 5.582, 15.592], [1.994, 5.581, 15.592], [5.996, 1.579, 15.592], [1.994, 1.58, 15.592], [7.998, 1.601, 17.705], [7.995, 5.603, 17.705], [3.993, 1.601, 17.705], [3.996, 5.603, 17.705], [1.994, 3.605, 17.691], [1.994, 7.605, 17.681], [5.996, 3.602, 17.681], [5.996, 7.607, 17.691], [1.993, 1.605, 19.795], [1.993, 5.617, 19.79], [5.995, 1.615, 19.79], [5.995, 5.607, 19.795], [7.991, 3.612, 19.795], [8.002, 7.614, 19.795], [4.0, 3.612, 19.795], [3.989, 7.614, 19.795], [7.99, 1.622, 21.822], [8.002, 5.624, 21.822], [4.0, 1.622, 21.822], [3.988, 5.624, 21.822], [1.993, 3.631, 21.895], [1.993, 7.614, 21.925], [5.995, 3.612, 21.925], [5.995, 7.633, 21.895]]}}], "notes_on_the_results": {"notes": ["in cell 1 the two interfaces together are rich in the semiconductor's anions, as the search could choose among a face's endings and add atoms; a real contact with fewer to draw on could have another barrier", "a negative interface energy may mean that the two crystals gain by reacting, or may come from where a free chemical potential was put in its range. The barrier is that of the arrangements found, and another search could give a different one", "the search could add or remove atoms at the chemical potentials given, as if from a reservoir, and the interface energy includes what that gained; had the two crystals been their only source, with pure elements left over or the alloy's proportions shifted, the same cells would give 0.92 J/m², or less if those elements reacted in turn", "along (001) this ordered alloy is a stack of pure planes, and the search tried only three of each face's four endings, so which parent compound's layer meets the contact, and a surplus of up to a plane, may come from that limit or from only a slight preference"]}, "run_times": ["structure search with the learned potential PET-MAD, 2 runs (124 to 146 atoms): 493 to 693 s each on 16 vCPUs (AMD EPYC, Intel Xeon).", "r²SCAN relaxation in our DFT code (124 atoms): 160 s on 16 vCPUs (AMD EPYC).", "r²SCAN single point in our DFT code (124 atoms): 897 s on 16 vCPUs (Intel Xeon)."]}